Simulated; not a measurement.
{"material": "amorphous C₆₃B₃₂H₅ at 2.732 g/cm³", "nominal_atomic_percent": {"B": 32.0, "C": 63.0, "H": 5.0}, "how_its_cells_were_made": "Learned potentials (NEPs) cooled 6 melts of about 104 atoms (starting temperature 4000 K) at 8.7 to 140 K/ps, at the stated density. Of several coolings of each, the amorphous one of lowest energy was annealed by the learned potential PET-MAD. The amorphous ones were 6 from NEP89. VASP, in r²SCAN+rVV10 without spin, then relaxed each glass's atoms at 0 K. Springs hindered gas molecules from forming while it was hot. The density is an input. So fast a quench leaves far more dangling bonds than a real film has, and the composition may really crystallise or unmix.", "cell": "Number 6 of 6. One cell's values scatter about the glass's.", "atoms_in_the_cell": {"B": 33, "C": 65, "H": 5}, "structure": {"method": "A learned potential's quench, last relaxed in r²SCAN+rVV10 by our DFT code.", "cubic_cell_side_angstrom": 8.855, "positions_angstrom": {"B": [[2.5, 3.5, 6.36], [7.17, 6.2, 7.67], [5.33, 8.33, 2.38], [1.72, 3.05, 1.91], [0.69, 8.5, 0.04], [0.59, 2.17, 4.81], [7.33, 0.3, 7.36], [6.15, 1.26, 0.9], [3.49, 0.32, 6.98], [5.02, 4.52, 3.29], [5.85, 4.06, 8.11], [4.36, 1.0, 0.42], [1.91, 7.93, 0.94], [1.37, 8.45, 2.88], [2.28, 1.88, 3.71], [6.7, 1.86, 6.98], [0.54, 8.67, 4.47], [3.68, 7.58, 5.47], [5.27, 7.19, 3.71], [8.35, 1.62, 7.15], [7.53, 7.61, 0.69], [5.82, 0.85, 8.06], [0.28, 7.27, 3.07], [1.27, 5.28, 2.91], [3.68, 0.19, 2.79], [3.29, 6.65, 8.45], [0.87, 7.55, 6.81], [4.0, 7.21, 2.4], [0.28, 7.62, 1.42], [5.28, 7.06, 0.97], [1.89, 7.58, 8.19], [8.33, 4.27, 7.2], [5.61, 0.47, 4.68]], "C": [[7.59, 4.94, 3.19], [8.06, 5.77, 5.46], [6.41, 2.63, 2.9], [7.23, 4.71, 8.19], [0.75, 1.43, 6.17], [8.51, 0.8, 8.61], [6.6, 2.69, 1.38], [7.01, 0.7, 4.31], [1.13, 2.93, 8.31], [1.72, 2.26, 7.05], [2.1, 5.52, 6.1], [4.04, 3.36, 6.2], [8.69, 2.28, 8.71], [2.28, 2.9, 0.49], [0.16, 3.06, 2.22], [4.38, 3.8, 1.3], [5.15, 7.93, 5.13], [2.71, 8.05, 2.23], [0.83, 4.36, 7.94], [5.0, 2.12, 3.01], [8.23, 6.79, 6.57], [4.81, 2.55, 5.47], [8.12, 4.27, 5.67], [4.87, 4.32, 6.93], [7.7, 6.05, 4.21], [4.75, 5.61, 6.53], [4.76, 7.3, 8.39], [2.7, 3.29, 3.08], [7.87, 8.5, 4.76], [0.94, 1.12, 3.49], [0.09, 4.26, 3.25], [8.04, 3.12, 1.01], [4.54, 8.76, 8.1], [4.16, 3.34, 2.7], [7.42, 8.03, 6.16], [7.69, 7.39, 3.71], [2.84, 8.82, 5.48], [4.43, 5.96, 3.32], [4.6, 1.57, 4.41], [3.24, 4.14, 0.48], [2.44, 4.56, 3.93], [5.64, 6.65, 7.21], [7.34, 5.36, 1.76], [3.14, 1.81, 8.85], [6.23, 2.71, 5.82], [6.87, 3.68, 5.13], [7.69, 4.56, 0.73], [2.12, 4.78, 7.35], [1.74, 4.31, 5.18], [5.55, 3.52, 0.68], [3.51, 5.46, 4.25], [6.63, 6.63, 1.59], [2.74, 1.45, 7.61], [0.39, 3.75, 4.71], [7.39, 1.66, 3.4], [1.33, 8.77, 5.81], [6.51, 7.44, 2.84], [6.03, 7.55, 6.13], [4.88, 0.94, 1.98], [3.3, 0.91, 4.26], [6.49, 4.0, 3.7], [7.13, 0.21, 0.18], [3.5, 6.02, 5.66], [8.68, 1.86, 2.99], [3.03, 5.14, 8.44]], "H": [[7.81, 6.88, 8.56], [1.1, 6.4, 3.57], [1.67, 5.44, 1.8], [0.66, 4.97, 8.85], [1.45, 6.45, 5.97]]}}, "density": {"method": "It's an input.", "g_per_cm3": 2.73}, "pressure": {"method": "The static pressure at that density, in r²SCAN+rVV10 by our DFT code.", "known_error": "It was within 1.5 GPa of VASP's in 19 films. It depends on the quench, and isn't a prediction of a deposited film's stress.", "caution": "Some of these results are doubtful; see the notes after them.", "gpa": 14.7, "notes_on_the_results": {"caution": ["At this density the quenched network is strongly compressed, so the values below aren't those of a film that is free of stress."]}}, "thermal_conductivity": {"method": "Calculated by the harmonic theory of Allen and Feldman, in r²SCAN+rVV10 without spin, by our plane-wave PAW DFT code. That relaxed the cell's atoms again at its volume, to 0.003 eV/Å, and found its force constants by perturbation theory, at 500 eV and the k-point (¼, ¼, ¼). They were interpolated to 4×4×4 wavevectors. The long-ranged forces of the Born charges are left out in this cell, where the filled and empty levels at that k-point, which may be a defect's, lie within 0.5 eV, and the levels there are smeared by 0.05 eV. A mode's diffusivity sums its couplings to the others by the heat flux, and we gave that sum's delta function a Gaussian's standard deviation of 2.6 meV, which is four spacings of the lower half of the modes. The modes have Bose–Einstein statistics, and the structure is frozen at every temperature. Anharmonicity, the long free paths of sound waves, any electrons' heat and a film's interfaces are left out.", "known_error": "It failed its check, and can read far too low. For 17 films of silicon nitride, silicon and carbon at room temperature, it gave a median 0.7 of the measured value, and 0.4 to 1.0 for eight in ten. It told them apart no better than one constant does. Hydrogenated silicon came out at a third of the measured value, and a bulk diamond-like carbon at under a tenth. Three carbon films read 0.8 to 1.5 at room temperature, and 0.4 to 0.9 at 100 K.", "cautions": ["Some of these results are doubtful; see the notes after them."], "at_300_k_w_per_m_k": 1.95, "along_x_y_and_z_at_300_k_w_per_m_k": [2.25, 1.79, 1.82], "by_temperature_w_per_m_k": {"100 K": 0.457, "150 K": 0.866, "200 K": 1.28, "250 K": 1.64, "300 K": 1.95, "400 K": 2.41, "500 K": 2.71, "600 K": 2.9}, "notes_on_the_results": {"cautions": ["In this cell, halving or doubling the Gaussian changes the value at 300 K by 11%.", "In this cell, halving or doubling the Gaussian changes the value at 100 K by 37%."]}}, "run_times": ["r²SCAN+rVV10 relaxation, perturbation theory and Allen–Feldman sums in our DFT code (103 atoms): 237 s on 16 vCPUs (AMD EPYC)."]}